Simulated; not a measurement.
{"formula": "ThNiSn", "space_group": "F-43m", "property": "Bader charges", "method": {"name": "r²SCAN, with Bader's analysis of the density", "program": "our DFT code", "known_error": "In our tests on over 100 crystals, our DFT code's and VASP's mean charges of an element differed by 0.01 e in the median, and by about 0.3 e at most, in perchlorates, where our DFT code's match a calculation with all the electrons."}, "notes": ["A Bader charge is not an oxidation state: in a salt it's usually smaller, and in an alloy it also counts how the atoms share the space.", "Our own script averages the atoms' charges, and gives any maximum of the density on a bond between two like atoms of a non-metal or metalloid to those atoms.", "The values leave out spin–orbit coupling.", "The remaining notes are on the crystal's structure and ground state.", "The ground state's two gaps alone don't show whether spin–orbit coupling has inverted the bands.", "In an intermetallic compound, boride, carbide or silicide of a transition metal, the gap in r²SCAN can be too wide as well as too narrow.", "With spin–orbit coupling a gap in r²SCAN is usually too narrow, unless the bands are inverted, so it needn't be nearer the real one than the gap without."], "caution": "The crystal's structure or ground state is in some doubt; see the notes after the results.", "values": {"mean_charges_e": {"Th": 1.63, "Ni": -0.95, "Sn": -0.68}, "mean_basin_volumes_Å3": {"Th": 23.9, "Ni": 18.1, "Sn": 28.7}}, "structure": {"cell": {"a": 6.561}, "sites": [["Th", "4a", 0, 0, 0], ["Ni", "4c", 0.25, 0.25, 0.25], ["Sn", "4b", 0.5, 0.5, 0.5]], "relaxed_in": "r²SCAN", "starting_structure": "a measured one from the Crystallography Open Database"}, "ground_state": {"method": "r²SCAN", "program": "our DFT code", "energy_above_hull_meV_per_atom": 0, "magnetic_order": "none"}, "notes_on_the_results": {"notes": ["The remaining notes are on the crystal's structure and ground state.", "Learned potentials relaxed some other structures of this formula and put them higher, and DFT didn't calculate them, so one may still be lower."]}, "run_times": {"this_property": ["Our DFT code, r²SCAN single point with Bader charges (3 atoms, 8×8×8 k-mesh): 5 s on 4 vCPUs (AMD EPYC)."]}}